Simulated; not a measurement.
{"formula": "Cu3Ga", "space_group": "Pm-3m", "property": "plasma frequency and Fermi velocity", "method": {"name": "r²SCAN", "program": "The DFT code and BoltzTraP2 26.3.1", "known_error": "In our tests on 28 metals, its plasma frequencies missed the measured ones by 13% in the median and were mostly too high, most of all in the magnets Fe and FeSn, at 1.7 and 2.6 times the measured."}, "notes": ["BoltzTraP2 interpolated the bands from 168 irreducible k-points. The sums over the Fermi surface are at 300 K, without spin–orbit coupling. The plasma frequency is Drude's, unscreened. All electrons are taken to have one mean free path λ, which isn't calculated. Correlations that make electrons heavier are left out."], "caution": "The crystal's structure or ground state is in some doubt; see the notes after the results.", "structure": {"cell": {"a": 3.648}, "sites": [["Cu", "3c", 0, 0.5, 0.5], ["Ga", "1a", 0, 0, 0]], "relaxed_in": "r²SCAN", "starting_structure": "a calculated one from the Materials Project"}, "values": {"plasma_frequency_eV": 9.16, "rms_fermi_velocity_1e5_m_per_s": 11.9, "resistivity_times_mean_free_path_1e-16_ohm_m2": 7.06}, "ground_state": {"method": "r²SCAN", "program": "dft", "energy_above_hull_meV_per_atom": 10, "magnetic_order": "none"}, "notes_on_the_results": {"notes": ["On their own k-mesh, these sums have 0.27 states per eV and atom at the Fermi level.", "The remaining notes are on the crystal's structure and ground state.", "The crystal lies 10 meV per atom above another structure of this formula, one built by analogy with a form of Cu₃Al, in space group Pmmn."]}, "run_times": {"this_property": ["r²SCAN single point with band energies, 3 runs (4 atoms, 11×11×11 k-mesh): from 7 s (bands at 70 k-points) to 18 s (bands at 320 k-points) on 4 vCPUs (Intel Xeon), summing to 33 s.", "BoltzTraP2, band interpolation and Boltzmann transport, 2 runs (4 atoms, 3 bands): 6 s (70 irreducible k-points) and 6 s (168 irreducible k-points) on 4 vCPUs (AMD EPYC).", "Together these used 3.0 vCPU-minutes."]}}